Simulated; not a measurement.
{"formula": "PrIrP", "space_group": "I4_1md", "property": "surface energy and work function", "of": {"face": "(1 1 2)", "terminations": ["Ir, with Pr at 0.48 Å beneath it as cut", "P, with Pr at 0.43 Å beneath it as cut"]}, "method": {"name": "r²SCAN on a slab", "program": "our DFT code", "known_error": "In our r²SCAN tests, work functions were 0.2 eV too low on average and up to 0.7 (37 faces of 16 crystals), and five elements' mean surface energies within 21% of measurement; compounds' are untested."}, "notes": ["The surface stress is rough: in our test on one face of a metal, it went from 0.8 to 1.9 N/m with the mesh and the thickness.", "The cut breaks 13.4 Pr–Ir (3.08 to 3.18 Å), 13.4 Pr–P (3.13 to 3.18 Å) and 4.5 Ir–P (2.37 Å) bonds per nm², for the two new faces together.", "The slab's two sides differ, so its energy and stress are their means, and any pair of numbers is in the order of the terminations.", "The slab is bare and stoichiometric. A learned potential (PET-OMat) chose its cut and starting positions, from which r²SCAN relaxed it, with its middle held. A reconstruction may have been missed, and no other thickness was tried.", "The values leave out spin–orbit coupling.", "The remaining notes are on the crystal's structure and ground state.", "A real form can lie above another if it is made at high pressure or temperature. DFT can also misrank two forms, as r²SCAN puts rutile above anatase, and hcp Co above bcc.", "Pr is calculated as trivalent, with its 4f electrons held in the core, so their moment and levels are left out. Its PAW file is pslibrary's, regenerated with an added f projector that was set by agreement with VASP.", "The ground state's values with spin–orbit coupling are our DFT code's without it, plus the changes that VASP finds in r²SCAN, since our DFT code can't add it with our PAW files that hold 4f electrons in the core."], "caution": "The crystal's structure or ground state is in some doubt; see the notes after the results.", "structure": {"cell": {"a": 4.136, "c": 14.181}, "sites": [["Pr", "4a", 0, 0, 0], ["Ir", "4a", 0, 0, 0.4114], ["P", "4a", 0, 0, 0.5792]], "relaxed_in": "r²SCAN", "starting_structure": "a calculated one from the Materials Project", "slab": {"atoms": 30, "thickness_A": 13.5, "surface_cell": {"a": 5.85, "b": 7.67, "gamma": 90.0}}}, "values": {"mean_surface_energy_J_per_m2": 1.15, "work_function_eV": [3.64, 3.54], "mean_tensile_surface_stress_averaged_over_directions_N_per_m": 0.8, "outer_atoms_move_out_from_slab_middle_A": [{"Ir": -0.27}, {"P": -0.18}]}, "ground_state": {"method": "r²SCAN", "program": "our DFT code", "energy_above_hull_meV_per_atom": 58, "magnetic_order_without_4f_moments": "none"}, "notes_on_the_results": {"notes": ["The remaining notes are on the crystal's structure and ground state.", "The crystal lies 58 meV per atom above another structure of this formula, one from Alexandria in space group P2_13."]}, "run_times": {"this_property": ["The learned potential PET-OMat, first guess at the structure, which DFT may not use (6 atoms): 11 s on 4 vCPUs (AMD EPYC).", "The learned potential PET-OMat, screening and relaxations of candidate slabs, 3 runs (at most 112 atoms): from 23 s (1 face) to 2.6 min (12 faces) on 16 vCPUs (AMD EPYC), summing to 3.6 min.", "Our DFT code, r²SCAN relaxation in a fixed cell, 4 runs (cell with vacuum): from 20 s (12 atoms, 81 k-points, 5 steps) to 66 s (24 atoms, 45 k-points, 6 steps) on 16 vCPUs (AMD EPYC), summing to 2.9 min.", "Our DFT code, r²SCAN single point, 5 runs: from 22 s (12 atoms, 10×10×10 k-mesh) to 67 s (24 atoms, 112 k-points, cell with vacuum) on 16 vCPUs (AMD EPYC), summing to 3.5 min.", "Our DFT code, r²SCAN single point, 3 runs (6 atoms): from 67 s (1,960 k-points) to 2.2 min (1,904 k-points) on 4 vCPUs (AMD EPYC), summing to 5.3 min.", "Together these used 3.0 vCPU-hours.", "These runs were for 4 cuts of its faces together."]}}